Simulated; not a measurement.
{"formula": "TaWGe", "space_group": "P-62m", "property": "Bader charges", "method": {"name": "r²SCAN, with Bader's analysis of the density", "program": "our DFT code", "known_error": "In our tests on over 100 crystals, our DFT code's and VASP's mean charges of an element differed by 0.01 e in the median, and by about 0.3 e at most, in perchlorates, where our DFT code's match a calculation with all the electrons."}, "notes": ["Sites are numbered by element in the order of the structure's list, and are given only where an element's atoms differ by 0.05 e or more.", "A Bader charge is not an oxidation state: in a salt it's usually smaller, and in an alloy it also counts how the atoms share the space.", "Our own script averages the atoms' charges, and gives any maximum of the density on a bond between two like atoms of a non-metal or metalloid to those atoms.", "Electrons between the atoms, as in an electride, count as an atom's unless the density has a maximum there.", "The values leave out spin–orbit coupling."], "structure": {"cell": {"a": 7.053, "c": 3.327}, "sites": [["Ta", "3f", 0.3985, 0, 0], ["W", "3g", 0.7372, 0, 0.5], ["Ge", "1a", 0, 0, 0], ["Ge", "2d", "1/3", "2/3", 0.5]], "relaxed_in": "r²SCAN", "starting_structure": "a calculated one from the Open Quantum Materials Database"}, "values": {"mean_charges_e": {"Ta": 1.1, "W": -0.13, "Ge": -0.97}, "charges_of_unlike_sites_e": {"Ge1": -0.84, "Ge2": -1.04}, "mean_basin_volumes_Å3": {"Ta": 14.4, "W": 17.3, "Ge": 16.0}}, "ground_state": {"method": "r²SCAN", "program": "our DFT code", "energy_above_hull_meV_per_atom": 66, "magnetic_order": "none"}, "run_times": {"this_property": ["Our DFT code, r²SCAN single point with Bader charges (9 atoms, 735 k-points): 57 s on 4 vCPUs (Intel Xeon)."]}}